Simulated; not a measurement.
{"fragment": "SiI3", "formula": "SiI3", "face": "IrSi(011)", "about": "Part of a network of reactions for the thermal atomic layer deposition of IrSi on itself. The slab was cut from the crystal at rev-vdW-DF2's lattice (a = 5.556, b = 3.295, c = 6.265 Å), and is 7.4 Å thick, with its lowest 50% of atoms held and Si outermost. In rev-vdW-DF2 it had the lowest surface energy, by only 1 to 3%, of 38 endings of 9 low-index faces that aren't polar, each in its smallest cell, at chemical potentials midway between those of the film's equilibria with its two neighbouring solids. In rev-vdW-DF2's tests of this slab with Cl, CO and an adatom, a finer k-mesh than the energies' moved an energy of adsorption by up to 0.03 eV (1.6%), and more held layers by 0.07 eV (4.1%), where the percentages are of those energies' mean size.", "method": "Plane-wave PAW DFT. rev-vdW-DF2 made the structures and vibrations, from starts that learned potentials proposed, and r²SCAN+rVV10, optB88-vdW and RPBE are single points on those structures. optB88-vdW is close kin to rev-vdW-DF2, so their agreement shows little, and RPBE has no dispersion, so it binds large fragments too weakly. A star marks what is adsorbed. Each fragment is alone in its cell on a clean face, where a film that grows is crowded and rough. Energies are electronic, with no zero-point energy unless they say so. The slab is Ir48Si48, with its lowest 48 atoms held, in a cell of 1.57 nm² by 25 Å, with a dipole correction. Its k-mesh is 2×2 shifted for structures and 2×2 shifted for energies, which are extrapolated from a Gaussian smearing of 0.2 eV. Each energy had a search for lower electronic states. rev-vdW-DF2's also tested for a magnet, and the other methods have spin only where it found one. Free molecules and solids were relaxed in rev-vdW-DF2 too, in cells and meshes of their own, and each method has one cutoff for them and the slab. Atoms count as bonded within 1.22 times the sum of their covalent radii plus 0.1 Å, and hollows of different stacking aren't told apart. Wavenumbers are with the slab held still, so by the reduced mass the stretch of a bond to one of its atoms is too low, by up to about half where that atom is much the lighter.", "search": "The learned potential PET-MAD relaxed 112 starts, which were made by docking it at random sites. It then tried 64 changes to the lowest. Another learned potential relaxed 144 more starts. DFT relaxed 5 of the proposed structures. Its state came from none of those searches' starts, but from a second search or a saddle's descent.", "known_errors": ["Against 9 binding energies of H, O and small molecules on Ru, Rh and Ir, derived from measurements, the mean absolute error was 0.33 eV (29% of the mean size) in rev-vdW-DF2, 0.49 (43%) in r²SCAN+rVV10, 0.33 (29%) in optB88-vdW and 0.29 (25%) in RPBE. In rev-vdW-DF2, all of them were too strong. RPBE's error is mostly that of NH₃ and two alkanes, which it binds too weakly or not at all. In rev-vdW-DF2, 7 differences between them of over 0.2 eV (0.61 on average) were 25% off, and 100% had the right sign. So rev-vdW-DF2 missed our pass mark (0.2 eV and 25%, with differences under 50% off and 85% right in sign). Trends between faces are barely tested. No measured case had a halogen, a precursor or a large ligand, or was on Mo or a compound.", "A random 75 early fragments were searched again, about three times as hard and from another seed. In rev-vdW-DF2 that found a state over 0.1 eV lower (3% of a mean formation energy) in 6 of them, by at most 0.8 eV. The larger ones among them had had about 50 to 65 starts on PET-MAD, where later ones have 112."], "first_starts_that_became_something_else_on_PET-MAD": {"SiI2* + I*": 46, "SiI* + 2 I*": 7}, "formation_energy_eV": {"reaction": "3 HI(g) + SiH4(g) → SiI3* + 3.5 H2(g)", "rev-vdW-DF2": -4.09, "r²SCAN+rVV10": -4.35, "optB88-vdW": -4.08, "RPBE": -2.59, "range": "1.76 eV, 47% of their mean size (0.27 eV without RPBE)", "signs": "agree"}, "in_rev-vdW-DF2": {"bonded": "I to 1 Si (×2); Si to 1 Ir", "bonds_to_the_slab_Å": {"I1–Si(s)": [2.76], "Si2–Ir(s)": [2.29], "I3–Si(s)": [2.71]}, "own_bonds_Å": {"I1–Si2": 2.71, "Si2–I3": 2.82, "Si2–I4": 2.52}, "bader_charge_e": 0.02, "bader_charges_e": {"I1": -0.3, "Si2": 1.07, "I3": -0.35, "I4": -0.4}, "work_function_eV": {"clean": 4.95, "with_it": 4.86}, "d_band_centre_of_the_bonded_atoms_when_clean_eV": -2.14, "largest_move_of_a_slab_atom_Å": 0.17, "wavenumbers_cm-1": "18 27 32 34 50 62 72 79 100 166 281 388", "structure_Å": "I1 0.00 0.00 2.66; Si2 2.51 0.05 1.63; I3 3.69 -2.21 2.84; I4 3.55 1.87 3.02; Si(s) -0.78 0.56 0.07; Ir(s) 3.10 -0.23 -0.57; Si(s) 3.90 -2.44 0.15"}, "doubts": ["Some of these results are doubtful; see the notes after them."], "notes_on_the_results": {"doubts": ["In DFT 4 of its 5 starts didn't stay whole, and the lowest of those became SiI2* + I*, so this minimum may be a high and short-lived one, whose energy is no guide to how strongly the face binds it."]}, "run_times": ["a search for a fragment's poses with the learned potential PET-MAD (100 atoms): 1,010 s on 16 vCPUs (Intel Xeon).", "relaxations with a learned potential, and not DFT (100 atoms): 14 s on one shared H100.", "rev-vdW-DF2 relaxation of a slab, 6 runs (96 to 100 atoms): 39 to 656 s each on 16 vCPUs (AMD EPYC, Intel Xeon).", "rev-vdW-DF2 single point on a slab, with a search for lower electronic states, 3 runs (96 to 100 atoms): 29 to 266 s each on 16 vCPUs (AMD EPYC).", "r²SCAN+rVV10 single point on a slab, with a search for lower electronic states, 2 runs (96 to 100 atoms): 116 to 130 s each on 16 vCPUs (AMD EPYC).", "optB88-vdW single point on a slab, with a search for lower electronic states, 2 runs (96 to 100 atoms): 31 to 43 s each on 16 vCPUs (AMD EPYC).", "RPBE single point on a slab, with a search for lower electronic states, 2 runs (96 to 100 atoms): 21 to 28 s each on 16 vCPUs (AMD EPYC).", "rev-vdW-DF2 force constants of an adsorbate by finite differences in the DFT code (100 atoms): 766 s on 16 vCPUs (Intel Xeon)."]}